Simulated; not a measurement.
{"formula": "RbBa2P5O15", "space_group": "Pc", "property": "an insulator's quasiparticle gap, with spin–orbit coupling", "method": {"name": "G₀W₀ with spin–orbit coupling, starting from the crystal as relaxed in r²SCAN", "program": "dft", "run_in": "G₀W₀ with spin–orbit coupling", "as_run": ["G₀W₀ from r²SCAN, by the DFT code, on the structure that r²SCAN relaxed in the DFT code, with the screening's full dependence on frequency and without phonons. Each band edge is then moved as spin–orbit coupling moves it in r²SCAN."], "by_quantity": ["band gap, least direct gap: G₀W₀ from r²SCAN, plus r²SCAN's shift by spin–orbit coupling"], "in_general": "One step of many-body perturbation theory corrects the band edges, usually r²SCAN's. With elements beyond Ni, each then moves as spin–orbit coupling moves it in r²SCAN. Excitons and phonons are left out. On 23 heavy-atom crystals it missed measured gaps by 0.2 eV on average and 0.9 at worst, mostly too wide. Beyond those, CsF's was 0.8 too narrow. Copper's filled d levels make gaps about 1 eV too narrow, probably partly because our basis is incomplete. The DFT code calculates the quasiparticle levels, and r²SCAN's with and without the coupling. Our own scripts extrapolate the first in plane waves and k-points, interpolate them onto the crystal's denser bands, and add the coupling's effect.", "caveats": ["Leaving out phonons usually makes such a gap too wide, but G₀W₀ itself can fall short here, and the two errors then partly cancel: against measured gaps with the phonons' narrowing removed, G₀W₀ from r²SCAN was 0.3 eV too narrow in MgO and 0.9 in LiF.", "No parameter was fitted to measurement, but r²SCAN is G₀W₀'s usual start here because it came nearest to measured gaps in tests, which may have included this crystal."]}, "notes": ["G₀W₀ from r²SCAN, by the DFT code, on the structure that r²SCAN relaxed in the DFT code, with the screening's full dependence on frequency and without phonons. Each band edge is then moved as spin–orbit coupling moves it in r²SCAN.", "Leaving out phonons usually makes such a gap too wide, but G₀W₀ itself can fall short here, and the two errors then partly cancel: against measured gaps with the phonons' narrowing removed, G₀W₀ from r²SCAN was 0.3 eV too narrow in MgO and 0.9 in LiF."], "values": {"band_gap_by_G₀W₀_plus_r²SCAN's_shift_by_spin–orbit_coupling_in_eV": 8.8, "least_direct_gap_by_G₀W₀_plus_r²SCAN's_shift_by_spin–orbit_coupling_in_eV": 8.81, "excess_of_the_least_direct_gap_over_the_band_gap_by_G₀W₀_plus_r²SCAN's_shift_by_spin–orbit_coupling_in_eV": 0.01}, "structure": {"cell": {"a": 8.716, "b": 7.334, "c": 13.935, "beta": 128.48}, "sites": [["Rb", "2a", 0, 0.1412, 0.0004], ["Ba", "2a", 0.1829, 0.3402, 0.3788], ["Ba", "2a", 0.5922, 0.3707, 0.2904], ["P", "2a", 0.0921, 0.3933, 0.6082], ["P", "2a", 0.3924, 0.158, 0.985], ["P", "2a", 0.4161, 0.152, 0.7836], ["P", "2a", 0.7601, 0.3456, 0.6195], ["P", "2a", 0.8058, 0.0494, 0.1866], ["O", "2a", 0.1987, 0.455, 0.1986], ["O", "2a", 0.2353, 0.2242, 0.646], ["O", "2a", 0.2953, 0.013, 0.4789], ["O", "2a", 0.3289, 0.2117, 0.8533], ["O", "2a", 0.361, 0.3239, 0.0338], ["O", "2a", 0.4242, 0.049, 0.2773], ["O", "2a", 0.5777, 0.3591, 0.4899], ["O", "2a", 0.5896, 0.2674, 0.8291], ["O", "2a", 0.621, 0.1231, 0.0555], ["O", "2a", 0.7587, 0.1634, 0.6816], ["O", "2a", 0.8112, 0.1244, 0.2882], ["O", "2a", 0.8167, 0.4961, 0.7075], ["O", "2a", 0.9364, 0.2987, 0.616], ["O", "2a", 0.979, 0.0825, 0.1922], ["O", "2a", 0.9947, 0.435, 0.4769]], "relaxed_in": "r²SCAN", "starting_structure": "a measured one from the Crystallography Open Database"}, "notes_on_the_results": {"notes": ["Band gap in G₀W₀, with spin–orbit coupling: 8.80 eV, indirect, from the zone-boundary point k = (0, 0.5, 0) to Γ. The least direct gap is 8.81 eV, at Γ. Other k-points, in another valley or along a flat band, lie so near an edge in energy that whether the gap is direct is too close to tell. Taken at face value, the valence band is about as high at the zone-boundary point k = (0.5, 0.5, 0) as at the zone-boundary point k = (0, 0.5, 0). Here k is in the reciprocal axes of the conventional cell. Without the coupling the band gap is 8.80 eV. The steps and the error that follow are of that gap.", "In r²SCAN, G₀W₀'s two edge states lie 6.00 eV apart. With bare exact exchange in place of r²SCAN's exchange and correlation they would lie 15.6 eV apart, so screening takes back 6.8 eV. The quasiparticles' weights Z are 0.81 at the top and 0.88 at the bottom.", "Convergence: 8 k-points, with the screening and the empty bands cut off at 100 eV, give an unconverged 8.16 eV. Extrapolating the mesh, from 4 and 8 points, changes that by +0.01 eV. Extrapolating the basis, by runs with harder PAW files and cutoffs of up to 260 eV on a coarser mesh, and by a remainder that is fitted to higher cutoffs in small cells, changes it by +0.62 eV. The numerical error is about ±0.10 eV, mostly from the basis."], "on_the_method": {"caveats": ["The numerical error is about ±0.10 eV, mostly from the basis."], "uncertainty_of_the_calculation": {"band gap": "0.1 eV"}}}, "run_times": {"this_calculation": ["G₀W₀@r²SCAN quasiparticle energies with their ground state, 2 runs (46 atoms): 41 s (2 k-points, 1,848 bands, 105 eV screening cutoff) and 2.4 min (4 k-points, 1,727 bands, 100 eV screening cutoff) on 16 vCPUs.", "G₀W₀@r²SCAN quasiparticle energies with their ground state, 3 runs (46 atoms): from 52 s (8 k-points, 1,727 bands, 100 eV screening cutoff) to 2.9 min (2 k-points, 6,782 bands, 260 eV screening cutoff) on 60 vCPUs (AMD EPYC), summing to 4.7 min.", "G₀W₀@r²SCAN quasiparticle energies with their ground state (46 atoms, 2 k-points, 1,727 bands, 100 eV screening cutoff): 2.6 min on 4 vCPUs (Intel Xeon).", "r²SCAN single point with band energies (46 atoms, 18 k-points, bands at 1 k-point): 11 s on 16 vCPUs (AMD EPYC).", "r²SCAN+SOC single point with band energies (46 atoms, 18 k-points, with a search for the band edges over many further k-points): 59 s on 16 vCPUs (AMD EPYC).", "Together these used 6.0 vCPU-hours."]}}